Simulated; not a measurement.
{"formula": "Mg2InSn3", "space_group": "Cmmm", "property": "optical response and colour of a metal", "method": {"name": "r²SCAN", "program": "dft", "known_error": "In our tests on 21 metals, its reflectance near 633 nm missed the measured one by 4 percentage points in the median, but by 19 to 28 in copper, TiN and AuAl₂, and in an earlier test by 38 in VN."}, "notes": ["The spectrum is that of independent particles, without local fields or spin–orbit coupling. The free electrons' damping isn't calculated, but taken as 0.1 eV. The transitions between bands are smeared by 0.1 eV, and their lifetimes, which would smooth peaks and dips, are left out.", "A reflectance is a flat surface's at normal incidence, and the colour is that of its mirror reflection in daylight. They and ε are means over polarisations. The film is free-standing and has that mean ε, and the sunlight is AM1.5G. The sphere is far smaller than the wavelength, and a value for a range is a mean over photon energy. The dip is the lowest clear local minimum from 390 to 750 nm, and its place is only rough.", "The lowest plasmon is taken as the first energy at which ε₁ rises through zero with an ε₂ under 2, or under 5 if that zero is sharp. The strongest peak of energy loss can lie far higher. Over 8 eV ε₁ often grazes zero, so the plasmon can be many eV wide, and another zero could have counted. Its energy hasn't been tested against measurement.", "The remaining notes are on the crystal's structure and ground state.", "r²SCAN puts grey tin, the reference for Sn, about 0.1 eV per atom too far below white tin, the metal (against the real difference in Mehl et al., arXiv:2010.07168). So a metal's formation energy can be about 0.1 eV too high for each Sn atom, as our fit to measured intermetallics also finds, with a wide scatter. That changes its energy above the hull only where elemental Sn is a competing phase."], "structure": {"cell": {"a": 4.445, "b": 15.258, "c": 4.359}, "sites": [["Mg", "4i", 0, 0.3342, 0], ["In", "2a", 0, 0, 0], ["Sn", "2c", 0.5, 0, 0.5], ["Sn", "4j", 0, 0.1744, 0.5]], "relaxed_in": "r²SCAN", "starting_structure": "a calculated one from the Alexandria database"}, "values": {"unscreened_plasma_energy_of_free_electrons_eV": 8.12, "least_unscreened_plasma_energy_over_polarisations_eV": 7.35, "polarisation_of_plasmon_and_onset": "along a", "lowest_plasmon_eV": 12.67, "interband_onset_eV": null, "reflectance_percent": {"450 nm": 79, "550 nm": 78, "633 nm": 83, "650 nm": 83}, "permittivity_at_633_nm": {"ε1": -30, "ε2": 21}, "dip_in_reflectance": {"wavelength_nm": 490, "reflectance_percent": 76}, "interband_ε2": {"0.5 eV": 132, "0.75 eV": 78, "1 eV": 51, "1.25 eV": 41, "1.5 eV": 34, "2 eV": 18, "3 eV": 11, "5 eV": 1.9}, "plasmonic_quality_−ε1/ε2_at_633_nm": 1.5, "colour_CIELAB": {"L*": 91, "a*": 3, "b*": 1, "C*": 3}, "sunlight_absorbed_by_an_opaque_piece_percent": 17, "daylight_through_a_10_nm_film_percent": 17, "width_of_hyperbolic_range_eV": 0.0, "absorption_of_a_small_sphere_in_water_um2_per_um3": {"400 to 700 nm": 7.1, "700 to 1350 nm": 1.9}, "mean_interband_ε2_from_800_to_2500_nm": 61}, "ground_state": {"method": "r²SCAN", "program": "dft", "energy_above_hull_meV_per_atom": 129, "magnetic_order": "none"}, "notes_on_the_results": {"notes": ["The free electrons' plasma energy is 8.12 eV (8.5 along a, 8.4 along b and 7.4 along c). The plasmon is given for light polarised along a, where the crystal conducts best. With the transitions between bands, the lowest plasmon lies at 12.67 eV, where that polarisation's ε₁ rises through zero and ε₂, with the free electrons' part, is 0.14.", "For light polarised along a, the ε₂ of the transitions between bands is already over 1 at 0.3 eV, the lowest energy that is looked at, so no onset is given. A clear window, in which it stays under 1 just above the plasmon, is looked for only where the plasmon lies under 5 eV.", "At 633 nm, by axis, ε is −31 + 15i along a, −40 + 15i along b and −21 + 31i along c. Depending on the polarisation, it reflects 86% along a, 90% along b and 74% along c, a contrast of 16 points.", "The absorption of a small sphere of it in water has no strong, clear peak between 0.5 and 5 eV, but rises to 64 μm² per μm³ by 5 eV. The sphere's plasmon needs ε₁ near −3.5 and a small ε₂."]}, "run_times": {"this_property": ["r²SCAN single point with independent-particle optics (6 atoms, 400 k-points, 100-point k-mesh for the optics, 82 bands, k·p interpolation between the k-points): 90 s on 4 vCPUs (Intel Xeon)."]}}